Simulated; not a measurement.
{"property": "adsorption energy", "adsorbate": "NiCp2", "adsorbate_name": "bis(cyclopentadienyl)nickel", "adsorbate_formula": "C10H10Ni", "surface": "bare cubic TaN(100), distorted", "series": ["Adsorption of the compounds MCp2 on bare cubic TaN(100), distorted, changing the central atom M"], "definition": "The energy of the slab with one adsorbate, less those of the relaxed clean slab and the free adsorbate, so that a negative one means binding. It has no zero-point, thermal or spin–orbit term.", "method": "Plane-wave PAW DFT, with a dipole correction and Gaussian smearing of 0.2 eV, extrapolated to none. r²SCAN+rVV10 relaxed the slabs at a cutoff of 570 eV with a Γ-centred 3×3 mesh. rev-vdW-DF2 and vdW-DF2 each relaxed the lowest structure and its references again, with no search of its own (so a looser form may be lower in it) and with the slab scaled to its own lattice, at 510 eV (570 for vdW-DF2). The free adsorbate is in a box, at Γ with 0.01 eV of smearing, relaxed from a conformer that the learned potential OrbMol chose. The DFT code's cutoffs are the middle of a smooth edge, and its single points have its search for lower electronic states. Its runs with the adsorbate are spin-polarised, with a free moment.", "slab": "The slab was cut from the bulk crystal, with 3 atomic layers. The lowest is held at the bulk's places. The best arrangements from annealing with the learned potential PET-MAD-S were at most 0.01 eV lower in DFT. Its cell has 48 Ta and 48 N, and one adsorbate on one side, which is 0.65 per nm².", "search": "The learned potential PET-MAD with D3 and another learned potential proposed poses from 240 starts and 48 further moves. DFT took a few steps in 14 trials, and went on to relax 1. The search was for the whole molecule, and didn't look for its reactions, whose products may lie much lower. A further search with PET-MAD, from 80 more starts, let the molecule's ligands slip on its metal, and DFT's trials include its best whole poses. Starts were put in contact, so a barrier may lie between the gas and a structure here.", "known_errors": "Against 5 measured energies of small molecules on RuO₂, IrO₂ and TiN, r²SCAN+rVV10 failed our check. It missed them by 0.47 eV on average (41% of their mean), mostly binding too strongly. The other methods' errors in the energies were 31% in rev-vdW-DF2, 17% in vdW-DF2 and 36% in RPBE. None of those adsorbates had Ni. Against the RPA on its own structures, on Cu, Ru, Mo and TiN, r²SCAN+rVV10 bound molecules more strongly by 0.42 eV on average (44%, in 38 cases), and atoms and radicals by 0.45 eV (12%, in 17). rev-vdW-DF2 did so by 21% and 13%. In 70 random cases, two searches that were at least as thorough as this one differed by over 0.05 eV in five (by up to 1.2 eV, or about 50%), and in a sixth only one of them found a minimum with the molecule whole. So a lower structure is missed in a few per cent or more. In 25 cases, 1.3 to 2 times the area moved the energy by 0.02 eV on average (1%), and 0.19 at most. On ten metallic faces two more held layers moved CO's and O's energies by 0.06 eV on average (2%), and by 0.13 at most. ", "notes": ["A ligand has slipped or loosened, so that 3 of the molecule's 10 Ni–C bonds are still near a normal length.", "Real cubic TaN has vacancies. This perfect, thin slab distorts, which lifts one top N in four and lowers the energy by about 0.17 eV for each top Ta. That pattern is this cell's, not a measured one, and an adsorbate can change it.", "Relaxed again without the adsorbate, the slab ended magnetic, and 0.05 eV below its first state in r²SCAN+rVV10, and the energies count from that lower one.", "The energies here count from a higher, metastable form."], "doubts": ["Some of these results are doubtful; see the notes after them."], "adsorption_energy_eV": {"r²SCAN+rVV10": -2.83, "rev-vdW-DF2": -2.88, "vdW-DF2": -2.53}, "agreement": "The 3 functionals agree on the sign. They span 0.35 eV, or 12% of r²SCAN+rVV10's value.", "in_r²SCAN+rVV10": {"geometry": {"about": "A bond here is a distance within 0.4 Å of the sum of two covalent radii, or 0.3 Å with H.", "binding": "Its Ni is bonded to 1 N and 2 Ta of the surface; 4 of its C are each bonded to 1 Ta of the surface; 1 of its C is bonded to 2 Ta of the surface. Within the adsorbate 5 Ni–C bonds opened.", "bonds_to_the_surface": {"adsorbate Ni (which had bonds to 10 C) to surface Ta (which had 5 N among its neighbours)": {"ang": [2.6, 2.6], "bond_index_ICOBI": [0.36, 0.36]}, "adsorbate Ni (which had bonds to 10 C) to surface N (which had bonds to 5 Ta)": {"ang": [1.9], "bond_index_ICOBI": [0.31]}, "adsorbate C (which had bonds to 2 C, 1 H and 1 Ni) to surface Ta (which had 5 N among its neighbours)": {"ang": [2.52, 2.54, 2.58, 2.58, 2.73, 2.79], "bond_index_ICOBI": [0.32, 0.27, 0.28, 0.24, 0.14, 0.12]}}, "height_of_its_lowest_Ni_over_the_outermost_N_ang": 1.57, "its_most_changed_bonds_free_and_adsorbed_ang": {"Ni–C": [[2.168, 3.835], [2.168, 3.277], [2.168, 3.258], [2.168, 3.242]], "C–C": [[1.421, 1.46], [1.421, 1.456], [1.421, 1.451], [1.421, 1.409]]}, "largest_move_in_the_slab_but_for_H_ang": {"N": 0.48}, "shortest_distance_to_its_periodic_images_ang": 3.74}, "parts_of_the_energy_eV": {"straining_the_slab": 0.86, "straining_the_adsorbate": 3.73, "between_its_periodic_images_without_the_slab": -0.01, "joining_the_two_in_those_shapes": -7.41}, "rVV10's_term_within_the_whole_eV": -1.03, "bader_charges_e": {"net_on_the_adsorbate's_atoms": -0.94, "at_its_closest_bonds_before_and_after": {"adsorbate Ni (which had bonds to 10 C)": [0.83, 0.29], "surface N (which had bonds to 5 Ta)": [-1.76, -1.69], "adsorbate C (which had bonds to 2 C, 1 H and 1 Ni)": [-0.12, -0.23], "surface Ta (which had 5 N among its neighbours)": [1.82, 1.89]}}, "dipole_of_the_free_adsorbate_debye": 0.0, "work_function_clean_and_covered_eV": [3.34, 3.23], "d_band_centre_of_the_clean_site_from_the_fermi_level_eV": {"Ta": 0.56}, "moments_muB": {"free_adsorbate": 2.0, "clean_slab": 0.01, "slab_with_the_adsorbate": 1.44, "of_which_on_the_adsorbate_by_hirshfeld": 0.02, "largest_on_an_atom_of_the_slab": {"Ta": -0.35}}, "structure": {"about": "In Å, from the slab's nearest atom, with z along the outward normal.", "cell_ang": [[12.409, 0.0, 0.0], [0.0, 12.409, 0.0], [0.0, 0.0, 26.0]], "adsorbate": ["Ni -1.06 -0.01 1.57", "C -2.76 -0.72 2.61", "C -2.73 0.70 2.63", "C -4.03 1.19 2.20", "C -4.87 0.06 2.06", "C -4.09 -1.13 2.15", "H -2.15 -1.39 3.19", "H -2.08 1.32 3.24", "H -4.39 2.19 2.42", "H -5.94 0.09 2.06", "H -4.51 -2.10 2.41", "C 2.05 0.69 2.09", "C 2.05 -0.76 2.07", "C 0.94 -1.19 2.82", "C 0.24 -0.06 3.30", "C 0.94 1.09 2.85", "H 2.93 1.31 1.94", "H 2.94 -1.37 1.93", "H 0.68 -2.22 3.03", "H -0.54 -0.07 4.05", "H 0.68 2.12 3.08"], "nearest_atoms_of_the_slab": ["N 0.00 0.00 0.00", "N -6.31 0.00 -0.16", "Ta -4.62 -1.40 -0.30", "Ta 1.57 -1.45 -0.33", "Ta -4.63 1.41 -0.30", "Ta 1.56 1.45 -0.33", "Ta -1.40 -1.66 -0.41", "Ta -1.41 1.66 -0.40", "N 3.23 0.01 -0.41", "N -2.99 0.01 -0.43", "N 3.24 -3.12 -0.27", "N 3.24 3.13 -0.25", "N -6.03 -3.12 -0.02", "Ta 4.84 -1.67 -0.47", "Ta 4.83 1.67 -0.46", "N -6.03 3.12 -0.01", "N -2.97 3.14 -0.28", "N 0.18 -3.13 -0.01", "N -2.97 -3.13 -0.29", "N 0.17 3.13 0.01", "Ta -4.62 4.73 -0.40", "Ta -4.62 -4.74 -0.41"]}}, "as_the_other_functionals_relaxed_it": {"rev-vdW-DF2": {"lattice_longer_by_percent": 0.4, "binding": "Its Ni is bonded to 1 N and 2 Ta of the surface; 5 of its C are each bonded to 1 Ta of the surface. Within the adsorbate 5 Ni–C bonds opened.", "bond_from_its_Ni_to_Ta_ang": 2.6}, "vdW-DF2": {"lattice_longer_by_percent": 2.9, "binding": "Its Ni is bonded to 1 N and 2 Ta of the surface; 2 of its C are each bonded to 1 Ta of the surface. Within the adsorbate 7 Ni–C bonds opened.", "bond_from_its_Ni_to_Ta_ang": 2.67, "clean_slab's_largest_move_from_r²SCAN+rVV10's_scaled_one_ang": 0.5, "note": "Relaxed again without the adsorbate, its slab ended 0.05 eV below its first form in this functional, and its energies count from that lower one."}}, "orbital_levels_from_the_vacuum_eV": {"about": "An empty level within 1.2 eV of the vacuum is left out.", "r²SCAN+rVV10": {"free_adsorbate": {"highest_filled": -4.05, "lowest_empty": -2.15}}}, "notes_on_the_results": {"doubts": ["It counts as whole, but has 7 Ni–C bonds stretched by over 18%, and so has gone part of the way to a reaction."]}, "runs_below": "They are those on the slab with its adsorbate, and any that ran out of memory. The references' had like inputs, and are left out with their warnings. The first steps were stopped after six on purpose, which the DFT code can call a failure.", "run_times": ["run in the DFT code that needed more memory: 147 s on 8 vCPUs (AMD EPYC).", "relaxations with a learned potential, and not DFT (117 atoms): 52 s on one shared H100.", "search for poses with the learned potential PET-MAD-S 1.6.0 and D3, 2 runs (117 atoms): 1,061 to 1,456 s each on 16 vCPUs (AMD EPYC).", "run in the DFT code that needed more memory, 12 runs: 160 to 1,612 s each on 16 vCPUs (AMD EPYC, Intel Xeon).", "r²SCAN+rVV10 first steps from several poses in the DFT code, 4 runs (117 atoms): 3,618 to 4,791 s each on 32 vCPUs (AMD EPYC, Intel Xeon).", "r²SCAN+rVV10 relaxation (117 atoms): 4,070 s on 32 vCPUs (AMD EPYC).", "r²SCAN+rVV10 single point (117 atoms): 2,883 s on 32 vCPUs (AMD EPYC).", "rev-vdW-DF2 relaxation (117 atoms): 991 s on 32 vCPUs (Intel Xeon).", "rev-vdW-DF2 single point (117 atoms): 128 s on 16 vCPUs (AMD EPYC).", "vdW-DF2 relaxation (117 atoms): 3,850 s on 32 vCPUs (AMD EPYC).", "vdW-DF2 single point (117 atoms): 213 s on 16 vCPUs (Intel Xeon)."]}